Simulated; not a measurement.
{"property": "adsorption energy", "adsorbate": "GaMe3", "adsorbate_name": "trimethylgallium", "adsorbate_formula": "C3H9Ga", "surface": "bare Cu₂O(111)", "series": ["Adsorption of the compounds MMe3 on bare Cu₂O(111), changing the central atom M", "Adsorption of GaMe3 on bare oxides, changing the oxide"], "definition": "The energy of the slab with one adsorbate, less those of the relaxed clean slab and the free adsorbate, so that a negative one means binding. It has no zero-point, thermal or spin–orbit term.", "method": "Plane-wave PAW DFT, with a dipole correction and Gaussian smearing of 0.01 eV, extrapolated to none. r²SCAN+rVV10 relaxed the slabs at a cutoff of 570 eV with the Γ point. rev-vdW-DF2, RPBE-D3, HSE06-D3 and ωB97M-V are self-consistent single points on those structures, at 510 eV (570 for ωB97M-V). D3 is the dftd3 library's, with zero damping for RPBE and Becke–Johnson damping for HSE06. The free adsorbate is in a box, at Γ, relaxed from a conformer that the learned potential OrbMol chose. The DFT code's cutoffs are the middle of a smooth edge, and its single points have its search for lower electronic states. The slab's runs have no spin, and that with the adsorbate was tested for a magnetic state.", "slab": "The slab was cut from the bulk crystal, with 4 trilayers, of which the lowest 2 are held. Its back is bare and relaxed. Its cell has 32 O and 64 Cu, and one adsorbate on one side, which is 0.81 per nm².", "search": "The learned potential PET-MAD with D3 and another learned potential proposed poses from 240 starts and 48 further moves. DFT took a few steps in 13 trials, and went on to relax 5. The search was for the whole molecule, and didn't look for its reactions, whose products may lie much lower. Starts were put in contact, so a barrier may lie between the gas and a structure here.", "known_errors": "Against 25 measured energies of small molecules on bare MgO, TiO₂ and ZnO, r²SCAN+rVV10 passed our check. It missed them by 0.12 eV on average (20% of their mean), always binding too strongly, and changes between like cases by 0.08 eV (23%). The other methods' errors in the energies were 9% in rev-vdW-DF2, 17% in RPBE-D3, 24% in HSE06-D3 and 19% in ωB97M-V. None of those adsorbates had Ga, so this case counts as unchecked. In 76 adsorptions of molecules on silicon and, less often, its oxide and nitride, mostly weak ones, the mean differences from our values corrected to CCSD(T) were 8% (0.05 eV) for r²SCAN+rVV10, 10% for rev-vdW-DF2, 12% for ωB97M-V, 15% for RPBE-D3 and 17% for HSE06-D3. In 70 random cases, two searches that were at least as thorough as this one differed by over 0.05 eV in five (by up to 1.2 eV, or about 50%), and in a sixth only one of them found a minimum with the molecule whole. So a lower structure is missed in a few per cent or more. In 25 cases, 1.3 to 2 times the area moved the energy by 0.02 eV on average (1%), and 0.19 at most. In 27 cases on nine crystalline faces, a slab half as thick again moved it by 0.01 eV on average (1%) and 0.08 at most, but on rutile TiO₂(110) the thickness moved it by up to 0.3 eV (12%).", "notes": ["This is the stoichiometric face, whose singly bonded Cu have sunk sideways, 1.6 Å from their sites, and move easily. A face without them may be more stable, and wasn't tried.", "Relaxed again without the adsorbate, the slab ended 0.11 eV below its first form in r²SCAN+rVV10, and the energies count from that lower one. The search was then made again on the lowered slab, and its counts are of that second one."], "doubts": ["Some of these results are doubtful; see the notes after them."], "adsorption_energy_eV": {"r²SCAN+rVV10": -1.82, "rev-vdW-DF2": -1.47, "RPBE-D3": -1.78, "HSE06-D3": -1.95, "ωB97M-V": -1.88}, "agreement": "The 5 functionals agree on the sign. They span 0.48 eV, or 26% of r²SCAN+rVV10's value.", "lower_product_from_another_start": {"about": "So in r²SCAN+rVV10 the whole adsorbate is at best metastable. The barrier to this wasn't calculated and may be high, and other products may lie lower.", "binding": "It is split into C2H6Ga (bonded to the surface's O) and CH3O (with O from the slab, with no bond to the surface). Within the adsorbate 1 Ga–C bond opened. Within the slab 4 Cu–O bonds opened and 1 Cu–O bond formed.", "energy_from_the_same_zero_eV": {"r²SCAN+rVV10": -2.36, "rev-vdW-DF2": -2.11, "RPBE-D3": -2.62, "HSE06-D3": -2.47, "ωB97M-V": -2.1}}, "in_r²SCAN+rVV10": {"geometry": {"about": "A bond here is a distance within 0.4 Å of the sum of two covalent radii, or 0.3 Å with H.", "binding": "1 of its C is bonded to 1 Cu of the surface; its Ga is bonded to 1 Cu and 1 O of the surface.", "bonds_to_the_surface": {"adsorbate C (which had bonds to 1 Ga and 3 H) to surface Cu (which had bonds to 1 O)": {"ang": [1.93], "bond_index_ICOBI": [0.43]}, "adsorbate Ga (which had bonds to 3 C) to surface Cu (which had bonds to 1 O)": {"ang": [2.59], "bond_index_ICOBI": [0.24]}, "adsorbate Ga (which had bonds to 3 C) to surface O (which had bonds to 3 Cu)": {"ang": [2.04], "bond_index_ICOBI": [0.46]}}, "height_of_its_lowest_C_over_the_outermost_O_ang": 1.55, "its_most_changed_bonds_free_and_adsorbed_ang": {"Ga–C": [[1.96, 2.368], [1.96, 1.965], [1.96, 1.96]]}, "angles_free_and_adsorbed_deg": {"at its bonded Ga": [[119.9, 120.0, 120.1], [98.3, 102.7, 129.7]]}, "largest_move_in_the_slab_but_for_H_ang": {"Cu": 1.18}, "shortest_distance_to_its_periodic_images_ang": 6.69}, "parts_of_the_energy_eV": {"straining_the_slab": 0.71, "straining_the_adsorbate": 1.81, "joining_the_two_in_those_shapes": -4.34}, "rVV10's_term_within_the_whole_eV": -0.45, "bader_charges_e": {"net_on_the_adsorbate's_atoms": 0.2, "at_its_closest_bonds_before_and_after": {"adsorbate C (which had bonds to 1 Ga and 3 H)": [-0.41, -0.39], "surface Cu (which had bonds to 1 O)": [0.33, 0.43], "adsorbate Ga (which had bonds to 3 C)": [1.31, 1.37], "surface O (which had bonds to 3 Cu)": [-1.07, -1.18]}}, "dipole_of_the_free_adsorbate_debye": 0.0, "shift_of_the_vacuum_level_on_adsorption_eV": -0.3, "other_relaxed_structures": [{"binding": "2 of its C are each bonded to 1 Cu of the surface; its Ga is bonded to 1 O of the surface; 4 of its H are each bonded to 1 Cu of the surface.", "closest_bonds": ["adsorbate C (which had bonds to 1 Ga and 3 H) to surface Cu (which had bonds to 1 O), 2.21 Å", "adsorbate Ga (which had bonds to 3 C) to surface O (which had bonds to 3 Cu), 2.01 Å"], "energy_from_the_same_zero_eV": -1.57}], "structure": {"about": "In Å, from the slab's nearest atom, with z along the outward normal.", "cell_ang": [[11.965, 0.0, 0.0], [-5.982, 10.362, 0.0], [0.0, 0.0, 30.0]], "adsorbate": ["Ga -0.07 1.79 1.87", "C 0.18 -0.56 1.84", "H 1.23 -0.84 1.96", "H -0.43 -1.47 1.70", "H -0.16 -0.19 2.81", "C 1.71 2.26 2.55", "H 1.75 2.09 3.63", "H 1.92 3.31 2.36", "H 2.49 1.66 2.08", "C -1.83 2.02 2.70", "H -2.20 3.04 2.56", "H -2.58 1.33 2.29", "H -1.77 1.84 3.78"], "nearest_atoms_of_the_slab": ["Cu 0.00 0.00 0.00", "O -0.23 2.92 0.18", "Cu -1.59 -2.70 -0.35", "O 3.22 -1.52 0.19", "Cu 1.72 -2.30 -0.46", "Cu -1.82 2.20 -0.41", "O 3.18 2.00 -0.72", "Cu 1.42 2.57 -0.60", "Cu 3.24 0.17 -0.44", "O 0.15 -3.23 -0.71", "O -3.17 -2.17 0.34", "O -3.38 1.29 -0.76", "Cu -3.36 -0.51 -0.34", "Cu 4.67 2.98 -0.29", "Cu -4.60 2.57 -0.28", "Cu -3.00 4.30 -0.76", "Cu -0.39 4.65 -0.38", "O -0.16 0.09 -1.88"]}}, "orbital_levels_from_the_vacuum_eV": {"about": "A thin slab's edges differ from a thick crystal's, and may be those of either face. An empty level within 1.2 eV of the vacuum is left out.", "r²SCAN+rVV10": {"free_adsorbate": {"highest_filled": -6.41}, "clean_slab_on_the_mesh": {"highest_filled": -5.04, "lowest_empty": -4.18}, "with_the_adsorbate_on_the_mesh": {"highest_filled": -4.74, "lowest_empty": -3.86, "shares_of_those_on_the_adsorbate": [0.0, 0.01]}}, "HSE06": {"free_adsorbate": {"highest_filled": -7.02}, "clean_slab_on_the_mesh": {"highest_filled": -5.63, "lowest_empty": -3.61}, "with_the_adsorbate_on_the_mesh": {"highest_filled": -5.4, "lowest_empty": -3.39, "shares_of_those_on_the_adsorbate": [0.0, 0.02]}}}, "notes_on_the_results": {"doubts": ["It counts as whole, but has 1 Ga–C bond stretched by over 18%, and so has gone part of the way to a reaction."]}, "runs_below": "They are those on the slab with its adsorbate, and any that ran out of memory. The references' had like inputs, and are left out with their warnings. The first steps were stopped after six on purpose, which the DFT code can call a failure.", "run_times": ["relaxations with a learned potential, and not DFT, 2 runs (109 atoms): 14 to 42 s each on one shared H100.", "search for poses with the learned potential PET-MAD-S 1.6.0 and D3, 2 runs (109 atoms): 846 to 850 s each on 16 vCPUs (AMD EPYC, Intel Xeon).", "r²SCAN+rVV10 first steps from several poses in the DFT code, 8 runs (109 atoms): 115 to 1,288 s each on 8 vCPUs (AMD EPYC, Intel Xeon).", "r²SCAN+rVV10 relaxation, 10 runs (109 atoms): 69 to 575 s each on 8 vCPUs (AMD EPYC, Intel Xeon).", "r²SCAN+rVV10 single point, 7 runs (109 atoms): 221 to 631 s each on 8 vCPUs (AMD EPYC, Intel Xeon).", "rev-vdW-DF2 and RPBE single points, 2 runs (109 atoms): 182 to 198 s each on 8 vCPUs (Intel Xeon).", "HSE06 single point, 2 runs (109 atoms): 5,055 to 5,368 s each on 8 vCPUs (Intel Xeon).", "run in the DFT code that needed more memory, 2 runs: 1,754 to 5,793 s each on 8 vCPUs (Intel Xeon).", "ωB97M-V single point, 2 runs (109 atoms): 1,067 to 1,200 s each on 16 vCPUs (AMD EPYC)."]}